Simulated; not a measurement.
{"formula": "C6H4CuN2O10", "space_group": "C2/c", "property": "band gap", "method": {"name": "HSE06, without phonons or spin–orbit coupling", "program": "dft", "known_error": "In our tests on nine magnetic oxides of copper, HSE06's gap was always wider than the measured one, by 1.4 eV on average."}, "notes": ["The least direct gap is taken within one spin.", "HSE06's band edges were sought on its k-mesh, at points where the ground state's bands lie at or near their edges, and where its own levels pointed to a narrower gap. So a place that symmetry doesn't fix is usually taken from those bands, and is only rough.", "Excitations within a partly filled d shell can absorb light far below this gap.", "Coordinates of k are in the reciprocal axes of the conventional cell.", "The remaining notes are on the crystal's structure and ground state.", "r²SCAN+rVV10 can choose the wrong magnetic order, or give one to a crystal that really has none."], "caution": "The crystal's structure or ground state is in some doubt; see the notes after the results.", "structure": {"cell": {"a": 16.234, "b": 6.501, "c": 9.513, "beta": 118.61}, "sites": [["Cu", "4e", 0, -0.0076, 0.25], ["C", "8f", 0.1527, 0.228, 0.4634], ["C", "8f", 0.1882, 0.1489, 0.3499], ["C", "8f", 0.2165, 0.3217, 0.6076], ["O", "8f", 0.0571, 0.227, 0.9112], ["O", "8f", 0.0682, 0.196, 0.4219], ["O", "8f", 0.1077, 0.4631, 0.6695], ["O", "8f", 0.1294, 0.0592, 0.2279], ["O", "8f", 0.2401, 0.3559, 0.8624], ["N", "8f", 0.186, 0.3832, 0.7197], ["H", "8f", 0.0088, 0.3176, 0.9095], ["H", "8f", 0.0926, 0.1774, 0.0212]], "relaxed_in": "r²SCAN+rVV10", "starting_structure": "a measured one from the Crystallography Open Database"}, "values": {"band_gap_eV": 2.97, "gap_type": "indirect, but nearly direct", "valence_top_at": "Γ", "conduction_bottom_at": "near k = (1, 0.2, 0)", "least_direct_gap_eV": 3.0, "least_direct_gap_at": "near k = (1, 0.2, 0)", "sizes_of_the_largest_moments_within_atomic_spheres_μB": {"Cu": 0.8}}, "ground_state": {"method": "r²SCAN+rVV10", "program": "dft", "energy_above_hull_meV_per_atom": 464, "band_gap_eV": 1.13, "magnetic_order": "ferromagnetic", "kind_of_order_is_decided_in_this_method": false}, "notes_on_the_results": {"notes": ["Both edges belong to the majority spin.", "The remaining notes are on the crystal's structure and ground state.", "Its volume ends 6% smaller than in the measured structure from which it began. The calculation leaves out thermal and zero-point expansion.", "The magnetic order is undecided, since the lowest states are too close to rank with confidence."]}, "run_times": {"this_property": ["HSE06 single point with band energies (46 atoms, 30 k-points, bands at 5 k-points, spin-polarised): 2.0 min on 16 vCPUs (AMD EPYC)."]}}